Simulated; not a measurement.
{"formula": "MgAl2O4", "space_group": "Fd-3m", "property": "a dopant's or impurity's charge states, levels and formation energy", "of": {"defect": "P on O's site"}, "series": ["Guests on O's site in MgAl2O4 (Fd-3m)", "P on O's site in different crystals"], "results": {"r²SCAN": {"method": {"name": "r²SCAN supercell at one k-point, searched from several starting structures in PBEsol, corrected for its size, and set against HSE06's band edges, with the energies of the states that are stable or nearly so from a larger supercell of 182 atoms", "program": "VASP 6.6.1 for the supercells and the alignment of the band edges, and our DFT code for the host's permittivities, gap in HSE06 and competing phases, with our own scripts for the search, the relaxations and the size correction", "known_error": "As it's run here, 23 levels of single acceptors were 0.20 eV from measured ones on average, or 48% of their mean depth, and mostly too deep. It gave no value for 1 more, which may be the harder ones. The tests of the method as it's run here weren't blind: the calculation, and our rules for which values count, were refined after results on those cases had been seen, though nothing was fitted to them. With earlier builds and no larger supercell, a blind test missed our pass mark on 15 acceptors, whose depths were 0.20 eV from measured ones on average (75% of the mean depth), and mostly too large. Formation energies were checked only for 8 interstitial 3d metals in Si, and were 0.43 eV (16%) from measured ones on average, and mostly too low.", "formation_energies": "They are VASP's, all lowered by 0.12 eV, which is our DFT code's difference from it on single points at a charge of 0, each with its own elements. That is because VASP's PAW files here are lighter. At a charge of +3 the shifted energy still lies about 0.10 eV above our DFT code's."}, "values": {"host_band_gap_in_HSE06_eV": 7.18, "stable_charges": null, "transition_levels": [{"charges": "+3/+1", "above_valence_band_eV": null, "below_conduction_band_eV": null}, {"charges": "+1/0", "above_valence_band_eV": 3.37, "below_conduction_band_eV": 3.81}, {"charges": "0/-1", "above_valence_band_eV": 4.13, "below_conduction_band_eV": 3.06}], "formation_energy_with_fermi_level_at_valence_band_top_eV": {"+3": null, "+2": -0.78, "+1": 1.74, "0": 5.11, "-1": 9.23}, "formation_energy_with_fermi_level_in_mid_gap_eV": 5.11, "growth_for_these_energies": {"favours_the_defect": "most", "chemical_potentials_from_elements_at_0_K_eV": {"P": -0.18, "O": -4.73}, "in_equilibrium_with": ["solid MgP₄ from the Materials Project", "solid AlP from the Materials Project", "solid Mg₃P₂ from the Materials Project"]}, "unpaired_electrons": {"+3": 0, "+1": 2, "0": 1, "-1": 0}, "capture_of_a_carrier": {"charge_before": -1, "captures": "hole", "zero_phonon_line_eV": 4.13, "relaxation_energy_eV": 1.14, "mean_phonon_energy_meV": 76, "huang_rhys_factor": 15.0, "classical_barrier_to_nonradiative_capture_eV": 1.95, "emission_peak_if_radiative_eV": 2.98, "emission_width_at_300_K_eV": 0.73}}, "bader_charges": {"method": "Bader's partition of r²SCAN's density in our DFT code, on VASP's structures and spins, in units of e. They are usually much smaller than formal charges.", "by_the_cell's_charge": {"+3": {"guest": 0.62, "atom_that_it_replaces": -1.73, "nearest_neighbours": [{"element": "O", "count": 2, "mean_charge": -1.63, "in_the_perfect_crystal": -1.73}]}, "+1": {"guest": -0.96, "atom_that_it_replaces": -1.73, "nearest_neighbours": [{"element": "Mg", "count": 1, "mean_charge": 1.74, "in_the_perfect_crystal": 1.75}, {"element": "Al", "count": 3, "mean_charge": 2.57, "in_the_perfect_crystal": 2.59}, {"element": "O", "count": 3, "mean_charge": -1.72, "in_the_perfect_crystal": -1.73}]}, "0": {"guest": -1.63, "atom_that_it_replaces": -1.73, "nearest_neighbours": [{"element": "Mg", "count": 1, "mean_charge": 1.73, "in_the_perfect_crystal": 1.75}, {"element": "Al", "count": 3, "mean_charge": 2.55, "in_the_perfect_crystal": 2.59}]}, "−1": {"guest": -2.28, "atom_that_it_replaces": -1.73, "nearest_neighbours": [{"element": "Mg", "count": 1, "mean_charge": 1.72, "in_the_perfect_crystal": 1.75}, {"element": "Al", "count": 3, "mean_charge": 2.54, "in_the_perfect_crystal": 2.59}]}}}, "second_code": {"method": "Our DFT code repeated the stable states in r²SCAN as single points on VASP's structures and spins, with its own PAW files and its own energies of the elements. It then searched each for a lower electronic state, with the spin free and the atoms held. The structures, the band edges, any change in a larger supercell and any hydrogen-like estimate are taken from the first calculation, so those aren't checked.", "levels_above_valence_band": {"(+1/0)": {"VASP_eV": 3.37, "dft_eV": 3.37, "difference_as_percent_of_the_gap": 0.0}, "(0/−1)": {"VASP_eV": 4.13, "dft_eV": 4.1, "difference_as_percent_of_the_gap": -0.4}}, "formation_energy_from_the_elements_in_mid_gap": {"VASP_eV": 9.77, "dft_eV": 9.65, "difference_as_percent": -1.2}, "search_by_charge": {"+3": "It found no state more than 0.05 eV lower.", "+1": "It found no state more than 0.05 eV lower.", "0": "It found no state more than 0.05 eV lower.", "−1": "It found no state more than 0.05 eV lower."}}, "g0w0": {"method": "Our DFT code ran G₀W₀ from r²SCAN, without spin–orbit coupling, on the host's own cell, with a k-mesh of 3×3×3, and on the defect's closed shells, with the supercell's 84 sites and one k-point. A closed shell's quasiparticle gives the level with the atoms held, and our own code corrects that for the cell's size, taking its charge as a point. VASP's energy of the relaxation that follows is added where an electron leaves, and subtracted where one arrives. A level that takes several electrons at once is the mean of its steps. These levels weren't converged in the cell's size or checked against measurements, and a d or f level can depend strongly on the functional from which G₀W₀ starts.", "host's_gap_eV": 8.76, "levels": {"(0/−1)": {"r²SCAN's_level_as_percent_of_HSE06's_gap": 57, "G₀W₀'s_level_above_its_valence_band_eV": 4.83, "as_percent_of_its_gap": 55, "steps": [{"from_charge": -1, "to_charge": 0, "G₀W₀'s_level_with_the_atoms_held_eV": 3.77, "r²SCAN's_relaxation_energy_eV": 1.14, "change_in_a_larger_supercell_eV": -0.09}]}}}}, "HSE06": {"method": {"name": "HSE06 supercell at one k-point, with the atoms relaxed from where r²SCAN left them after a search in PBEsol, and corrected for its size, with r²SCAN's changes of energy in a larger supercell of 182 atoms", "program": "Our DFT code, after the semilocal runs in VASP 6.6.1, with our own scripts for the search, the relaxations and the size correction", "known_error": "As it's run here, 22 levels of single acceptors were 0.12 eV from measured ones on average, or 29% of their mean depth. It gave no value for 2 more, which may be the harder ones. The tests of the method as it's run here weren't blind: the calculation, and our rules for which values count, were refined after results on those cases had been seen, though nothing was fitted to them."}, "values": {"host_band_gap_eV": 7.18, "stable_charges": null, "transition_levels": [{"charges": "+3/+1", "above_valence_band_eV": null, "below_conduction_band_eV": null}, {"charges": "+1/0", "above_valence_band_eV": 3.24, "below_conduction_band_eV": 3.94}, {"charges": "0/-1", "above_valence_band_eV": 3.95, "below_conduction_band_eV": 3.23}], "capture_of_a_carrier": {"charge_before": -1, "captures": "hole", "zero_phonon_line_eV": 3.95, "relaxation_energy_eV": 1.19, "mean_phonon_energy_meV": 77, "huang_rhys_factor": 15.3, "classical_barrier_to_nonradiative_capture_eV": 1.61, "emission_peak_if_radiative_eV": 2.76, "emission_width_at_300_K_eV": 0.75}}}, "DD-RSH-CAM": {"method": {"name": "DD-RSH-CAM supercell at one k-point, with the atoms relaxed from where r²SCAN left them after a search in PBEsol, and corrected for its size, with r²SCAN's changes of energy in a larger supercell of 182 atoms", "program": "Our DFT code, after the semilocal runs in VASP 6.6.1, with our own scripts for the search, the relaxations and the size correction", "known_error": "As it's run here, 20 levels of single acceptors were 0.53 eV from measured ones on average, or 122% of their mean depth, and mostly too deep. We count that as a miss. It gave no value for 4 more, which may be the harder ones. The tests of the method as it's run here weren't blind: the calculation, and our rules for which values count, were refined after results on those cases had been seen, though nothing was fitted to them."}, "values": {"host_band_gap_eV": 9.23, "stable_charges": null, "transition_levels": [{"charges": "+3/+1", "above_valence_band_eV": null, "below_conduction_band_eV": null}, {"charges": "+1/0", "above_valence_band_eV": 4.61, "below_conduction_band_eV": 4.62}, {"charges": "0/-1", "above_valence_band_eV": 5.33, "below_conduction_band_eV": 3.91}], "capture_of_a_carrier": {"charge_before": -1, "captures": "hole", "zero_phonon_line_eV": 5.33, "relaxation_energy_eV": 1.32, "mean_phonon_energy_meV": 80, "huang_rhys_factor": 16.4, "classical_barrier_to_nonradiative_capture_eV": 3.05, "emission_peak_if_radiative_eV": 4.01, "emission_width_at_300_K_eV": 0.8}}}}, "agreement": "This defect has no settled list of stable charges in r²SCAN, HSE06 or DD-RSH-CAM, so the functionals aren't compared on those, or on whether it has donor or acceptor levels. Of the levels that can be compared, (+1/0) differs most: r²SCAN, HSE06 and DD-RSH-CAM put it 47%, 45% and 50% of the way up their gaps, and differ by 5% of the gap. Levels that aren't settled in r²SCAN, HSE06 and DD-RSH-CAM are left out of this comparison, and may differ more. These results aren't independent: the hybrids start from r²SCAN's structures and spins, or from each other's, and try no other charge, and r²SCAN takes HSE06's band edges.", "formation_energy_from_the_elements_in_mid_gap": {"about": "The guest comes from its element at 0 K, and any atom that it replaces returns to its own, so no compound limits their chemical potentials. The Fermi level is in the middle of HSE06's gap, and each method has its own lowest charge there. The elements have r²SCAN's structures and magnetic orders in each method, but for weak moments and moves worth under 0.05 eV, and any change that r²SCAN found in a larger supercell is added in each. Unless it's noted otherwise, the r²SCAN and rev-vdW-DF2 values are VASP's, shifted by our DFT code's difference from it on single points in r²SCAN. The HSE06 value comes from the same code and supercells as its levels, with no dispersion forces. The rev-vdW-DF2 value comes from single points in VASP on r²SCAN's structures and spins, at each charge within 0.5 eV of the lowest in r²SCAN. HSE06's and rev-vdW-DF2's formation energies haven't been checked against measurements.", "r²SCAN": {"program": "VASP, shifted towards our DFT code", "charge": 0, "energy_eV": 9.65}, "HSE06": {"no_value": "It isn't settled in this method."}, "rev-vdW-DF2": {"program": "VASP, shifted towards our DFT code", "charge": 0, "energy_eV": 9.55}, "agreement": {"on_the_sign": "they agree", "spread_eV": 0.1, "spread_as_percent_of_the_mean_size": 1}}, "explaining_quantities": {"about": "These are for the first supercell, and the charges that came out stable, except those whose energy is only an estimate. Each functional relaxes from the last one's structure, and stops once it's predicted to gain under 8 meV more (16 in r²SCAN, after its first step), so distances may be a few hundredths of an Å off its own minimum, or still the last one's. One k-point can split bonds that should be equal, by as much as 6% for a soft centre in a narrow gap, and so a splitting of that size doesn't show a real distortion. A guest's move off its site may be false too. Orbitals are Kohn–Sham ones at the supercell's one k-point, which misses the band edges, and count from that functional's own valence-band top with no correction for the cell's charge, so they aren't transition levels. The nearest atoms needn't all be bonded.", "host_band_edges_on_r²SCAN's_structure_with_the_mean_potentials_aligned": {"r²SCAN": {"valence_band_top_eV": 0.0, "conduction_band_bottom_eV": 6.2}, "HSE06": {"valence_band_top_eV": -0.86, "conduction_band_bottom_eV": 6.32}}, "host_static_permittivity_in_r²SCAN_principal_values": [8.0, 8.0, 8.0], "r²SCAN": {"moments_and_shares": "within VASP's atomic spheres", "nearest_atoms_of_the_replaced_atom_Å": {"Al": [1.92, 1.92, 1.92], "Mg": [1.94]}, "by_charge": {"+3": {"is_settled": false, "nearest_atoms_Å": {"O": [1.75, 1.75], "Al": [2.4, 2.41]}, "guest_off_its_site_Å": 1.15, "largest_move_of_a_host_atom_Å": 0.94, "the_cell's_moment_μB": 0, "highest_filled_orbital": {"eV": 2.01, "percent_on_the_guest": 45}, "lowest_empty_orbital": {"eV": 5.02, "percent_on_the_guest": 39}}, "+1": {"is_settled": false, "nearest_atoms_Å": {"Mg": [2.36], "Al": [2.4, 2.43, 2.43], "O": [2.8, 2.8, 2.83, 2.91, 2.91, 2.91, 2.91, 2.93]}, "guest_off_its_site_Å": 0.58, "largest_move_of_a_host_atom_Å": 1.01, "the_cell's_moment_μB": 2, "moment_on_the_guest_μB": 0.7, "highest_filled_orbital": {"eV": 1.83, "percent_on_the_guest": 45}, "lowest_empty_orbital": {"eV": 3.25, "percent_on_the_guest": 56}}, "0": {"is_settled": false, "no_atom_moved_in_this_functional": true, "nearest_atoms_Å": {"Al": [2.28, 2.33, 2.33], "Mg": [2.31]}, "guest_off_its_site_Å": 0.49, "largest_move_of_a_host_atom_Å": 0.86, "the_cell's_moment_μB": 1, "moment_on_the_guest_μB": 0.34, "highest_filled_orbital": {"eV": 2.44, "percent_on_the_guest": 51}, "lowest_empty_orbital": {"eV": 3.56, "percent_on_the_guest": 53}}, "-1": {"is_settled": false, "no_atom_moved_in_this_functional": true, "nearest_atoms_Å": {"Al": [2.22, 2.23, 2.24], "Mg": [2.26]}, "guest_off_its_site_Å": 0.41, "largest_move_of_a_host_atom_Å": 0.73, "the_cell's_moment_μB": 0, "highest_filled_orbital": {"eV": 2.91, "percent_on_the_guest": 49}, "lowest_empty_orbital": {"eV": 7.15, "percent_on_the_guest": 1}}}}, "HSE06": {"moments_and_shares": "Hirshfeld's and Voronoi's, in our DFT code", "nearest_atoms_of_the_replaced_atom_Å": {"Al": [1.92, 1.92, 1.92], "Mg": [1.94]}, "by_charge": {"+3": {"is_settled": false, "nearest_atoms_Å": {"O": [1.72, 1.72], "Mg": [2.4], "Al": [2.41]}, "guest_off_its_site_Å": 1.15, "largest_move_of_a_host_atom_Å": 0.91, "the_cell's_moment_μB": 0, "highest_filled_orbital": {"eV": 2.29, "percent_on_the_guest": 45}, "lowest_empty_orbital": {"eV": 6.29, "percent_on_the_guest": 41}}, "+1": {"is_settled": false, "nearest_atoms_Å": {"Mg": [2.35], "Al": [2.41, 2.44, 2.44], "O": [2.79, 2.79, 2.82, 2.91, 2.91, 2.91, 2.91, 2.93]}, "guest_off_its_site_Å": 0.6, "largest_move_of_a_host_atom_Å": 1.01, "the_cell's_moment_μB": 2, "moment_on_the_guest_μB": 1.14, "highest_filled_orbital": {"eV": 2.0, "percent_on_the_guest": 47}, "lowest_empty_orbital": {"eV": 4.21, "percent_on_the_guest": 55}}, "0": {"is_settled": false, "nearest_atoms_Å": {"Al": [2.27, 2.35, 2.35], "Mg": [2.32]}, "guest_off_its_site_Å": 0.47, "largest_move_of_a_host_atom_Å": 0.85, "the_cell's_moment_μB": 1, "moment_on_the_guest_μB": 0.55, "highest_filled_orbital": {"eV": 2.81, "percent_on_the_guest": 52}, "lowest_empty_orbital": {"eV": 4.66, "percent_on_the_guest": 54}}, "-1": {"is_settled": false, "nearest_atoms_Å": {"Al": [2.22, 2.23, 2.23], "Mg": [2.27]}, "guest_off_its_site_Å": 0.38, "largest_move_of_a_host_atom_Å": 0.71, "the_cell's_moment_μB": 0, "highest_filled_orbital": {"eV": 3.18, "percent_on_the_guest": 50}, "lowest_empty_orbital": {"eV": 8.13, "percent_on_the_guest": 1}}}}, "DD-RSH-CAM": {"moments_and_shares": "Hirshfeld's and Voronoi's, in our DFT code", "nearest_atoms_of_the_replaced_atom_Å": {"Al": [1.91, 1.91, 1.91], "Mg": [1.95]}, "by_charge": {"+3": {"is_settled": false, "nearest_atoms_Å": {"O": [1.69, 1.69], "Mg": [2.37], "Al": [2.4]}, "guest_off_its_site_Å": 1.16, "largest_move_of_a_host_atom_Å": 0.87, "the_cell's_moment_μB": 0, "highest_filled_orbital": {"eV": 2.8, "percent_on_the_guest": 46}, "lowest_empty_orbital": {"eV": 8.67, "percent_on_the_guest": 40}}, "+1": {"is_settled": false, "nearest_atoms_Å": {"Mg": [2.36], "Al": [2.41, 2.45, 2.45], "O": [2.83, 2.83, 2.84, 2.91, 2.91, 2.92, 2.92, 2.92]}, "guest_off_its_site_Å": 0.58, "largest_move_of_a_host_atom_Å": 1.0, "the_cell's_moment_μB": 2, "moment_on_the_guest_μB": 1.19, "highest_filled_orbital": {"eV": 2.47, "percent_on_the_guest": 50}, "lowest_empty_orbital": {"eV": 6.46, "percent_on_the_guest": 56}}, "0": {"is_settled": false, "nearest_atoms_Å": {"Al": [2.27, 2.35, 2.35], "Mg": [2.3]}, "guest_off_its_site_Å": 0.47, "largest_move_of_a_host_atom_Å": 0.82, "the_cell's_moment_μB": 1, "moment_on_the_guest_μB": 0.57, "highest_filled_orbital": {"eV": 3.22, "percent_on_the_guest": 54}, "lowest_empty_orbital": {"eV": 6.78, "percent_on_the_guest": 54}}, "-1": {"is_settled": false, "nearest_atoms_Å": {"Al": [2.22, 2.23, 2.23], "Mg": [2.25]}, "guest_off_its_site_Å": 0.38, "largest_move_of_a_host_atom_Å": 0.68, "the_cell's_moment_μB": 0, "highest_filled_orbital": {"eV": 3.63, "percent_on_the_guest": 52}, "lowest_empty_orbital": {"eV": 10.25, "percent_on_the_guest": 1}}}}}, "structure": {"host": {"relaxed_in": "r²SCAN", "relaxed_by": "our DFT code", "origin_choice": 2, "cell": {"a": 8.085}, "sites": [["Mg", "8a", 0.125, 0.125, 0.125], ["Al", "16d", 0.5, 0.5, 0.5], ["O", "32e", 0.2636, 0.2636, 0.2636]], "starting_structure": "a measured one from the Crystallography Open Database"}, "defect_in_r²SCAN": {"supercell_vectors_Å": [[-8.085, -4.042, 4.042], [-4.042, 4.042, 8.085], [-4.042, 8.085, -4.042]], "the_16_nearest_atoms_from_the_guest_by_charge_Å": {"+3, not settled": [["O", 1.58, -0.72, -0.21], ["O", -0.21, -0.71, 1.58], ["Al", 2.08, 1.2, -0.07], ["Al", -0.07, 1.2, 2.09], ["Mg", -1.67, -0.54, -1.67], ["Mg", 0.88, -2.24, 0.89], ["O", 0.0, -1.15, -2.4], ["O", -2.4, -1.15, 0.0], ["O", 1.8, 1.23, 1.81], ["O", 1.99, 0.95, -1.97], ["O", -1.97, 0.95, 1.99], ["Al", 1.86, -0.97, -2.23], ["Al", -2.23, -0.97, 1.86], ["O", -0.28, -3.13, -0.28], ["Al", -0.15, 3.22, -0.14], ["O", -2.28, 1.15, -2.28]], "+1, not settled": [["Mg", -1.37, -1.36, -1.37], ["Al", 0.22, 2.38, 0.22], ["Al", 2.41, 0.27, 0.25], ["Al", 0.25, 0.27, 2.41], ["O", 0.36, -1.96, -1.97], ["O", -1.97, -1.96, 0.36], ["O", -1.98, 0.36, -1.98], ["O", 2.38, 0.13, -1.66], ["O", -1.66, 0.13, 2.38], ["O", 0.13, -1.66, 2.39], ["O", 2.39, -1.66, 0.13], ["O", 0.1, 2.38, -1.71], ["O", -1.71, 2.38, 0.1], ["O", 2.13, 0.37, 2.13], ["O", 0.34, 2.16, 2.12], ["O", 2.12, 2.16, 0.34]], "0, not settled": [["Al", 0.13, 2.27, 0.13], ["Mg", -1.34, -1.32, -1.34], ["Al", 2.31, 0.17, 0.23], ["Al", 0.23, 0.17, 2.31], ["O", 0.31, -2.02, -2.03], ["O", -2.03, -2.02, 0.31], ["O", -1.72, 0.06, 2.33], ["O", 2.33, 0.06, -1.72], ["O", -2.05, 0.32, -2.05], ["O", 0.29, 2.11, 2.08], ["O", 2.08, 2.11, 0.29], ["O", 0.07, -1.76, 2.4], ["O", 2.4, -1.76, 0.07], ["O", 0.02, 2.39, -1.83], ["O", -1.83, 2.39, 0.02], ["O", 2.12, 0.32, 2.13]], "-1, not settled": [["Al", 0.1, 2.22, 0.11], ["Al", 2.23, 0.13, 0.13], ["Al", 0.12, 0.13, 2.23], ["Mg", -1.31, -1.31, -1.3], ["O", 0.27, -2.08, -2.07], ["O", -2.08, -2.08, 0.28], ["O", 2.08, 0.28, 2.08], ["O", 2.07, 2.11, 0.26], ["O", 0.26, 2.11, 2.07], ["O", -2.09, 0.26, -2.09], ["O", 2.37, -0.01, -1.83], ["O", -1.84, -0.01, 2.38], ["O", 2.38, -1.84, 0.0], ["O", 0.0, -1.84, 2.39], ["O", -0.04, 2.37, -1.88], ["O", -1.88, 2.37, -0.03]]}}}, "notes": {"on all the methods": ["Charges from +3 to −1 were calculated, in a supercell of 84 atoms whose images lie 9.9 Å apart. There, at one mean-value k-point, away from Γ, VASP relaxed 78 defect structures with PBEsol, and then, with r²SCAN, the best at each charge that the defect held. A relaxation stops, often at its first step in the second functional, once it is predicted to gain under 4 meV more in the first or 8 meV in the second (16 after its first step), and that gain is counted. One that runs out of steps may have up to 50 meV left. The size correction (after Kumagai and Oba) uses a static permittivity of 8.0. Of the structures in PBEsol, 36 began from random distortions, at charges of +3, +2, +1, 0 and −1. Where PBEsol left other forms near the best there, the lowest few were relaxed in r²SCAN too. Last, eight in PBEsol began from the best structure of a nearby charge. That stage found no clearly lower state that is counted.", "Only the nearest neighbours are listed, so longer bonds may be left out.", "Every value leaves out spin–orbit coupling, which in r²SCAN hardly changes the host's gap.", "The host was relaxed with its symmetry kept. On a coarser k-mesh that both codes took, VASP's gap with the supercell's PAW files differs from our DFT code's in HSE06 by −0.018 eV (−0.3%), and in DD-RSH-CAM by −0.079 eV (−0.9%). The conduction-band bottom is set by our DFT code's gap, so depths below it from VASP's cells would change by as much against VASP's own.", "DD-RSH-CAM's share of exact exchange comes from the electronic permittivity in r²SCAN, and wasn't made self-consistent. Fitted to the screening in the random-phase approximation on r²SCAN's bands, its inverse range is 1.50 Å⁻¹.", "The search can still miss a lower structure. In 91 settled defects of a random sample, twelve further random starting structures at each charge that they held lowered the least energy at some Fermi level by over 0.1 eV in 11, in r²SCAN's first supercell. The median of those falls was 0.4 eV (17% of the gap), and the largest 1.9 eV. Counting unstable charges too, 27 of 424 states fell by over 0.1 eV. This record's values include no such further random structures.", "To scale any error here, 0.1 eV is 1.4% of this crystal's gap in HSE06. The tests and other runs of ours that the methods' notes cite mostly used earlier builds of the programs."], "on r²SCAN": ["Aligned by the mean electrostatic potential, HSE06's valence-band top lies 0.86 eV below r²SCAN's, and its conduction-band bottom 0.11 eV above r²SCAN's, whose gap is 6.20 eV with the supercell's settings. Unless it is said below, a deep level stays put while those edges move, so its depth changes by that edge's shift.", "With r²SCAN, VASP also relaxed the states that are stable or nearly so in a larger supercell, of 182 atoms whose images lie 12.8 Å apart, and corrected them likewise. That changed their energies by −0.01 eV at +3, −0.01 eV at +2, −0.07 eV at +1, −0.03 eV at 0 and −0.12 eV at −1. The results include those changes, while the structures and the relaxation that follows a capture are the first cell's. Any other charge takes the change of the nearest one that was repeated. Counting from the valence-band top, the first cell alone gave (+3/+1) at 2.63 eV; (+1/0) at 3.34 eV; (0/−1) at 4.21 eV. Not all of that is settled.", "At a charge of −1, it has 3 Al at 2.23 Å and 1 Mg at 2.26 Å, where O had 3 Al at 1.92 Å and 1 Mg at 1.94 Å, and lies 0.4 Å off the site, and one Mg atom has moved 0.7 Å away from the defect's site. At a charge of 0, with one unpaired electron and 55% of the atoms' spin on one P, it has 3 Al at 2.28 to 2.33 Å and 1 Mg at 2.31 Å, where O had 3 Al at 1.92 Å and 1 Mg at 1.94 Å, and lies 0.5 Å off the site, and one Mg atom has moved 0.9 Å away from the defect's site. At a charge of +1, with two unpaired electrons and 58% of the atoms' spin on one P, it has 1 Mg at 2.36 Å, 3 Al at 2.40 to 2.43 Å and 3 O at 2.81 Å, where O had 3 Al at 1.92 Å and 1 Mg at 1.94 Å, and lies 0.6 Å off the site, and one Mg atom has moved 1.0 Å away from the defect's site. At a charge of +3, it has 2 O at 1.75 Å, where O had 3 Al at 1.92 Å and 1 Mg at 1.94 Å (of which 1 Mg is now 2.42 Å away and 3 Al are now 2.40 to 3.23 Å away), and lies 1.1 Å off the site, and one Mg atom has moved 0.9 Å away from the defect's site.", "At a charge of −1 the defect can capture a hole from the valence-band top, which frees 4.13 eV. The atoms then move, by 1.5 amu^½ Å in mass-weighted distance, and give 1.14 eV to phonons, so the emission peaks at 2.98 eV. Of that relaxation, 0.46 eV is the correction for the cell's size, mostly for the ions' polarisation beyond it. The motion and its forces are only those within the cell. By the forces that set off that motion, the phonons' mean energy is 76 meV, and so the Huang–Rhys factor is 15. That makes the band 0.69 eV wide at half its height in the cold, and 0.73 eV at 300 K. The two states' parabolas cross 1.9 eV up, which is the classical barrier to capture without light. Any error in HSE06's gap passes into these energies. Stiff modes rule the phonons' mean energy, so the Huang–Rhys factor is a lower bound. The hole is taken from its band's edge, though by this method it first traps itself in this crystal, by 0.67 eV, which would lower the zero-phonon line by as much. In our tests of an earlier version of this method in GaN, emission peaks were 0.15 to 0.9 eV too low, or 4 to 26% of its gap.", "The search stops at a charge of +3, though the defect may have more electrons to lose. So a level may be missing, and the formation energy too high where the Fermi level is low. Runs beyond it were made, but some didn't settle or moved atoms too far out for this cell.", "A form at a charge of +5, which couldn't be counted, may leave +3 unstable, so the energy and levels at +3 aren't settled.", "These numbers aren't settled, and are only for information. The charges that came out stable are +3, +1, 0 and −1. With the Fermi level at the valence-band top, the formation energy came out at −3.47 eV at a charge of +3. Counted from the valence-band top, the runs put the level (+3/+1) at 2.60 eV.", "O₂ is taken as no richer than at 1000 K and 1 bar, and all else is at 0 K.", "The size correction reaches 2.4 eV in the first supercell, so the energy at a charge of +3 is less sure. HSE06 often makes so wide a gap too narrow, by a few tenths of an eV or, in the widest, by over 2 eV, so levels may lie further from one edge or both than is given, and one just inside the true gap may be missed. The edges' error also passes into the formation energies of charged states, and of those with a shallow or localised carrier.", "The chemical potentials rest on energies at 0 K in r²SCAN, by our DFT code, of the elements, the host and any competing phases, each relaxed within its symmetry and searched for lower magnetic states in small cells. Those phases were picked from lists of known and predicted crystals by earlier calculations and learned potentials' estimates, so one may have been missed. Unmeasured cells that seem to be only the host with a little of the guest weren't counted."], "on HSE06": ["Our DFT code then relaxed the perfect cell and six of the defect's structures in HSE06, on the same lattice. The perfect cell's atoms hardly moved. The valence-band top and the gap of 7.18 eV are HSE06's by our DFT code for the crystal's own cell, whose atoms were relaxed likewise, but on a k-mesh and with its symmetry kept. That hardly changed the gap.", "The study in r²SCAN has these doubts. A form at a charge of +5, which couldn't be counted, may leave +3 unstable, so the energy and levels at +3 aren't settled. The hybrid started only from its structures, so a level beside a charge of +3 isn't settled here either.", "At each structure's end our DFT code searched for a lower electronic state, with the net spin free. The atoms were held in that search, so it can miss a state that is lower only once they have moved. For the states that count it found none more than 0.03 eV lower.", "With r²SCAN, VASP also relaxed the states that are stable or nearly so in a larger supercell, of 182 atoms whose images lie 12.8 Å apart, and corrected them likewise. That changed their energies by −0.01 eV at +3, −0.01 eV at +2, −0.07 eV at +1, −0.03 eV at 0 and −0.12 eV at −1. HSE06 wasn't run in that cell, and its energies at those charges are given the same changes. Any other charge takes the change of the nearest one that was repeated.", "As the Fermi level rises through the gap, the defect's charge seems to go from +3 to +1, then 0, then −1. (+3/+1) isn't settled, and came out 2.73 eV above the valence-band top and 4.45 eV below the conduction-band bottom. It takes more than one electron at once, but there the charge +2 lies 0.09 eV higher, so near that a negative U isn't shown. (+1/0) lies 3.24 eV above the valence-band top and 3.94 eV below the conduction-band bottom. (0/−1) lies 3.95 eV above the valence-band top and 3.23 eV below the conduction-band bottom.", "Counting from the valence-band top, the study from r²SCAN's energies, in the same gap, has (+3/+1) at 2.60 eV; (+1/0) at 3.37 eV; (0/−1) at 4.13 eV. Not all of that study's levels are settled.", "At a charge of −1, it has 3 Al at 2.22 Å and 1 Mg at 2.27 Å, where O had 3 Al at 1.92 Å and 1 Mg at 1.94 Å, and lies 0.4 Å off the site, and one Mg atom has moved 0.7 Å away from the defect's site. At a charge of 0, with one unpaired electron and 55% of the atoms' spin on one P, it has 3 Al at 2.27 to 2.35 Å and 1 Mg at 2.32 Å, where O had 3 Al at 1.92 Å and 1 Mg at 1.94 Å, and lies 0.5 Å off the site, and one Mg atom has moved 0.9 Å away from the defect's site. At a charge of +1, with two unpaired electrons and 57% of the atoms' spin on one P, it has 1 Mg at 2.35 Å, 3 Al at 2.41 to 2.44 Å and 3 O at 2.80 Å, where O had 3 Al at 1.92 Å and 1 Mg at 1.94 Å, and lies 0.6 Å off the site, and one Mg atom has moved 1.0 Å away from the defect's site. At a charge of +3, it has 2 O at 1.72 Å, where O had 3 Al at 1.92 Å and 1 Mg at 1.94 Å (of which 1 Mg is now 2.40 Å away and 3 Al are now 2.41 to 3.22 Å away), and lies 1.2 Å off the site, and one Mg atom has moved 0.9 Å away from the defect's site.", "The defect's own relaxation in HSE06 gained 0.02 eV at +3, 0.01 eV at +2, 0.00 eV at +1, 0.01 eV at 0 and 0.01 eV at −1.", "At a charge of −1 the defect can capture a hole from the valence-band top, which frees 3.95 eV. The atoms then move, by 1.6 amu^½ Å in mass-weighted distance, and give 1.19 eV to phonons, so the emission peaks at 2.76 eV. Of that relaxation, 0.46 eV is the correction for the cell's size, mostly for the ions' polarisation beyond it. The motion and its forces are only those within the cell. By the forces that set off that motion, the phonons' mean energy is 77 meV, and so the Huang–Rhys factor is 15. That makes the band 0.71 eV wide at half its height in the cold, and 0.75 eV at 300 K. The two states' parabolas cross 1.6 eV up, which is the classical barrier to capture without light. Any error in HSE06's gap passes into these energies. Stiff modes rule the phonons' mean energy, so the Huang–Rhys factor is a lower bound. This hybrid's light, as it's calculated here, wasn't checked against measurement.", "The search stops at a charge of +3, though the defect may have more electrons to lose. So a level may be missing where the Fermi level is low. Runs beyond it were made, but some didn't settle or moved atoms too far out for this cell.", "HSE06 often makes so wide a gap too narrow, by a few tenths of an eV or, in the widest, by over 2 eV, so levels may lie further from one edge or both than is given, and one just inside the true gap may be missed."], "on DD-RSH-CAM": ["Our DFT code then relaxed the perfect cell and six of the defect's structures in DD-RSH-CAM, on the same lattice. The perfect cell's atoms moved by up to 0.01 Å, which gained 0.05 eV, and the defect's structures were given the same moves beforehand. The valence-band top and the gap of 9.24 eV are DD-RSH-CAM's by our DFT code for the crystal's own cell, whose atoms were relaxed likewise, but on a k-mesh and with its symmetry kept. That narrowed the gap by 0.02 eV. DD-RSH-CAM's share of exact exchange falls from 100% at short range to 34% at long range, which is the inverse of the crystal's electronic permittivity, and is half way between at 0.3 Å.", "The study in r²SCAN has these doubts. A form at a charge of +5, which couldn't be counted, may leave +3 unstable, so the energy and levels at +3 aren't settled. The hybrid started only from its structures, so a level beside a charge of +3 isn't settled here either.", "At each structure's end our DFT code searched for a lower electronic state, with the net spin free. The atoms were held in that search, so it can miss a state that is lower only once they have moved. For the states that count it found none more than 0.03 eV lower.", "With r²SCAN, VASP also relaxed the states that are stable or nearly so in a larger supercell, of 182 atoms whose images lie 12.8 Å apart, and corrected them likewise. That changed their energies by −0.01 eV at +3, −0.01 eV at +2, −0.07 eV at +1, −0.03 eV at 0 and −0.12 eV at −1. DD-RSH-CAM wasn't run in that cell, and its energies at those charges are given the same changes. Any other charge takes the change of the nearest one that was repeated.", "As the Fermi level rises through the gap, the defect's charge seems to go from +3 to +1, then 0, then −1. (+3/+1) isn't settled, and came out 4.25 eV above the valence-band top and 4.98 eV below the conduction-band bottom. It takes more than one electron at once (negative U), and there the charge +2 lies 0.15 eV higher. (+1/0) lies 4.61 eV above the valence-band top and 4.62 eV below the conduction-band bottom. (0/−1) lies 5.33 eV above the valence-band top and 3.91 eV below the conduction-band bottom.", "Counting from the valence-band top, the study from r²SCAN's energies, in HSE06's gap of 7.2 eV, has (+3/+1) at 2.60 eV; (+1/0) at 3.37 eV; (0/−1) at 4.13 eV. That puts (+3/+1) 4.58 eV, (+1/0) 3.81 eV and (0/−1) 3.06 eV below HSE06's conduction-band bottom. Not all of that study's levels are settled.", "At a charge of −1, it has 3 Al at 2.23 Å and 1 Mg at 2.25 Å, where O had 3 Al at 1.91 Å and 1 Mg at 1.95 Å, and lies 0.4 Å off the site. At a charge of 0, with one unpaired electron and 56% of the atoms' spin on one P, it has 3 Al at 2.27 to 2.35 Å and 1 Mg at 2.30 Å, where O had 3 Al at 1.91 Å and 1 Mg at 1.95 Å, and lies 0.5 Å off the site, and one Mg atom has moved 0.8 Å away from the defect's site. At a charge of +1, with two unpaired electrons and 60% of the atoms' spin on one P, it has 1 Mg at 2.36 Å, 3 Al at 2.41 to 2.45 Å and 3 O at 2.83 Å, where O had 3 Al at 1.91 Å and 1 Mg at 1.95 Å, and lies 0.6 Å off the site, and one Mg atom has moved 1.0 Å away from the defect's site. At a charge of +3, it has 2 O at 1.69 Å, where O had 3 Al at 1.91 Å and 1 Mg at 1.95 Å (of which 1 Mg is now 2.37 Å away and 3 Al are now 2.40 to 3.25 Å away), and lies 1.2 Å off the site, and one Mg atom has moved 0.9 Å away from the defect's site.", "The defect's own relaxation in DD-RSH-CAM gained 0.09 eV at +3, 0.06 eV at +2, 0.02 eV at +1, 0.04 eV at 0 and 0.04 eV at −1.", "At a charge of −1 the defect can capture a hole from the valence-band top, which frees 5.33 eV. The atoms then move, by 1.5 amu^½ Å in mass-weighted distance, and give 1.32 eV to phonons, so the emission peaks at 4.01 eV. Of that relaxation, 0.47 eV is the correction for the cell's size, mostly for the ions' polarisation beyond it. The motion and its forces are only those within the cell. By the forces that set off that motion, the phonons' mean energy is 80 meV, and so the Huang–Rhys factor is 16. That makes the band 0.77 eV wide at half its height in the cold, and 0.80 eV at 300 K. The two states' parabolas cross 3.0 eV up, which is the classical barrier to capture without light. Any error in DD-RSH-CAM's gap passes into these energies. Stiff modes rule the phonons' mean energy, so the Huang–Rhys factor is a lower bound. This hybrid's light, as it's calculated here, wasn't checked against measurement.", "The search stops at a charge of +3, though the defect may have more electrons to lose. So a level may be missing where the Fermi level is low. Runs beyond it were made, but some didn't settle or moved atoms too far out for this cell.", "In our tests on oxides of Zn, Cd or main-group metals, DD-RSH-CAM's gap was usually wider than the measured one, in nine of them by 0.7 eV on average. So this gap may be too wide, and levels may lie nearer one edge or both than is given."]}, "run_times": ["HSE06 single point, with a search for lower states, in our DFT code, 2 runs (84 atoms): 163 to 897 s each on 8 vCPUs (AMD EPYC, Intel Xeon).", "HSE06 relaxation, with a search for lower states, in our DFT code, 7 runs (84 atoms): 75 to 1,340 s each on 8 vCPUs (AMD EPYC, Intel Xeon).", "HSE06 band edges of the host in our DFT code (14 atoms): 12 s on 16 vCPUs (AMD EPYC).", "HSE06 relaxation of the host's own cell in our DFT code (14 atoms): 20 s on 8 vCPUs (AMD EPYC).", "HSE06 band edges of the host in our DFT code (14 atoms): 80 s on 8 vCPUs (Intel Xeon).", "DD-RSH-CAM single point, with a search for lower states, in our DFT code, 2 runs (84 atoms): 335 to 1,992 s each on 8 vCPUs (AMD EPYC, Intel Xeon).", "DD-RSH-CAM relaxation, with a search for lower states, in our DFT code, 7 runs (84 atoms): 305 to 1,236 s each on 8 vCPUs (AMD EPYC, Intel Xeon).", "DD-RSH-CAM band edges of the host in our DFT code (14 atoms): 18 s on 16 vCPUs (AMD EPYC).", "DD-RSH-CAM relaxation of the host's own cell in our DFT code (14 atoms): 108 s on 8 vCPUs (Intel Xeon).", "DD-RSH-CAM band edges of the host in our DFT code (14 atoms): 52 s on 8 vCPUs (AMD EPYC).", "HSE06 single point of a reference in our DFT code, 2 runs (2 to 4 atoms): 10 to 20 s each on 8 vCPUs (AMD EPYC).", "r²SCAN single point, with a search for lower states, in our DFT code, 5 runs (84 atoms): 32 to 150 s each on 8 vCPUs (AMD EPYC, Intel Xeon).", "r²SCAN single point of a reference in our DFT code, 2 runs (2 to 4 atoms): 3 to 9 s each on 8 vCPUs (AMD EPYC).", "G₀W₀ of the host in our DFT code (14 atoms): 7 s on 16 vCPUs (AMD EPYC).", "G₀W₀ of a doped supercell in our DFT code (84 atoms): 119 s on 16 vCPUs (AMD EPYC)."]}